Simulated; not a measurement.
{"formula": "Cs3Nb2AsSe11", "space_group": "Cc", "property": "an insulator's quasiparticle gap, as photoemission measures it", "method": {"name": "G₀W₀, starting from the crystal as relaxed in r²SCAN+rVV10", "program": "dft", "settings": {"start": "HSE06"}, "as_run": ["G₀W₀ from HSE06, by the DFT code, on the structure that r²SCAN+rVV10 relaxed in the DFT code, with the screening's full dependence on frequency and without spin–orbit coupling or phonons."], "by_quantity": ["band gap, least direct gap: G₀W₀ from HSE06"], "in_general": "One step of many-body perturbation theory corrects a starting functional's band edges for screened exchange and correlation. Excitons, phonons and spin–orbit coupling, which usually lower absorption edges, are left out. Started from r²SCAN it averaged 0.1 eV above 24 simple solids' measured gaps, and started from HSE06 0.3, scattering by 0.2. From r²SCAN, shallow filled d levels left gaps too narrow, by 1.4 eV in CuCl and 0.5 in ZnO, probably partly because our basis is incomplete. The DFT code calculates the quasiparticle levels. Our own scripts extrapolate them in plane waves and k-points, interpolate the corrections onto the crystal's denser bands, and for heavy atoms may estimate spin–orbit coupling from its effect in r²SCAN."}, "notes": ["G₀W₀ from HSE06, by the DFT code, on the structure that r²SCAN+rVV10 relaxed in the DFT code, with the screening's full dependence on frequency and without spin–orbit coupling or phonons."], "caution": "Some of these results are doubtful; see the notes after them.", "structure": {"cell": {"a": 15.275, "b": 13.748, "c": 10.223, "beta": 98.51}, "sites": [["Cs", "4a", 0, 0.0682, 0], ["Cs", "4a", 0.1064, 0.4217, 0.7595], ["Cs", "4a", 0.2501, 0.0761, 0.6695], ["Nb", "4a", 0.1967, 0.2325, 0.2742], ["Nb", "4a", 0.3784, 0.2998, 0.0877], ["As", "4a", 0.4628, 0.1658, 0.8279], ["Se", "4a", 0.0268, 0.1659, 0.6712], ["Se", "4a", 0.0874, 0.31, 0.0856], ["Se", "4a", 0.1132, 0.3379, 0.4324], ["Se", "4a", 0.1305, 0.0868, 0.3299], ["Se", "4a", 0.2024, 0.2122, 0.0195], ["Se", "4a", 0.2929, 0.4608, 0.029], ["Se", "4a", 0.3005, 0.4055, 0.2478], ["Se", "4a", 0.3229, 0.2586, 0.4736], ["Se", "4a", 0.3638, 0.1716, 0.2918], ["Se", "4a", 0.3907, 0.1115, 0.013], ["Se", "4a", 0.3954, 0.3221, 0.8352]], "relaxed_in": "r²SCAN+rVV10", "starting_structure": "a measured one from the Crystallography Open Database"}, "values": {"band_gap_by_G₀W₀_from_HSE06_in_eV": 2.59, "least_direct_gap_by_G₀W₀_from_HSE06_in_eV": 2.69, "excess_of_the_least_direct_gap_over_the_band_gap_by_G₀W₀_from_HSE06_in_eV": 0.1}, "notes_on_the_results": {"notes": ["Band gap by G₀W₀: 2.59 eV, indirect, from Γ to the zone-boundary point k = (1, 0, −0.5). The least direct gap is 2.69 eV, at Γ. Here k is in the reciprocal axes of the conventional cell.", "In HSE06, G₀W₀'s two edge states lie 1.95 eV apart. With bare exact exchange in place of HSE06's exchange and correlation they would lie 7.5 eV apart, so screening takes back 4.9 eV. The quasiparticles' weights Z are 0.77 at the top and 0.78 at the bottom.", "Convergence: 4 k-points, with the screening and the empty bands cut off at 100 eV, give an unconverged 2.54 eV. Extrapolating the mesh, from 2 and 4 points, changes that by +0.05 eV. Extrapolating the basis, by runs with harder PAW files and cutoffs of up to 260 eV on a coarser mesh, from r²SCAN, and by a remainder that is fitted to higher cutoffs in small cells, changes it by 0.00 eV. An edge lies between the mesh's points, where the correction is interpolated. The numerical error is about ±0.07 eV, mostly from the basis.", "Spin–orbit coupling changes r²SCAN's gap by under 0.02 eV."], "on_the_method": {"caveats": ["An edge lies between the mesh's points, where the correction is interpolated. The numerical error is about ±0.07 eV, mostly from the basis."], "uncertainty_of_the_calculation": {"band gap": "0.07 eV"}}}, "run_times": {"this_calculation": ["G₀W₀@HSE06 quasiparticle energies with their ground state (34 atoms, 2 k-points, 2,655 bands, 100 eV screening cutoff): 98 s on 16 vCPUs (AMD EPYC).", "G₀W₀@HSE06 quasiparticle energies with their ground state (34 atoms, 4 k-points, 2,655 bands, 100 eV screening cutoff): 1.9 min on 60 vCPUs (AMD EPYC).", "G₀W₀@r²SCAN quasiparticle energies with their ground state, 2 runs (34 atoms, 1 k-point): 24 s (2,655 bands, 100 eV screening cutoff) and 1.9 min (2,838 bands, 105 eV screening cutoff) on 16 vCPUs.", "G₀W₀@r²SCAN quasiparticle energies with their ground state, 2 runs (34 atoms, 1 k-point): 5.0 min (5,353 bands, 165 eV screening cutoff) and 8.2 min (10,350 bands, 260 eV screening cutoff) on 60 vCPUs (AMD EPYC).", "r²SCAN single point (34 atoms, 12 k-points): 27 s on 4 vCPUs (AMD EPYC).", "r²SCAN single point (34 atoms, 48 k-points): 45 s on 16 vCPUs (Intel Xeon).", "r²SCAN single point with band energies, 4 runs (34 atoms, 12 k-points): from 14 s (bands at 3 k-points) to 63 s (bands at 49 k-points) on 16 vCPUs, summing to 2.7 min.", "r²SCAN+SOC single point with band energies (34 atoms, 12 k-points, with a search for the band edges over many further k-points): 2.4 min on 16 vCPUs (Intel Xeon).", "Together these used 18 vCPU-hours."]}}